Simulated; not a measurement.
{"formula": "V5Co8", "space_group": "R-3m", "property": "relaxed structure and formation energy", "method": {"name": "r²SCAN", "program": "dft", "known_error": "On magnetic metals in our tests, it missed measured formation enthalpies by 0.08 eV per atom and volumes by 2% on average. Its competing phases and elements may have used any of our builds. Put on one zero, their energies agreed within 0.13 meV per atom in nine of ten, but about one magnetic run in fifty ended in another state."}, "notes": ["A learned potential took the relaxation's first steps, and DFT finished it. No distortion of lower symmetry was looked for, except any that an order of spins or orbitals brings, so the crystal may be unstable against one.", "The hull is built from a list of measured and predicted phases of these elements, in the same method. Most of those were relaxed by a learned potential and then loosely by DFT, which in a few left the potential's cell as it was.", "In our tests the cohesive energies of 22 transition metals missed by 0.4 eV per atom on average, and a compound carries its elements' errors in proportion.", "The states at the Fermi level are averaged over about 0.1 eV.", "A label such as V1 counts that element's sites, in the structure's order.", "The formation energy is relative to bcc V and ferromagnetic fcc Co (lower in r²SCAN than its usual form).", "Our list of phases has no other structure of this formula, so none was compared.", "r²SCAN puts the magnetic metals Cr, Fe and Co too low in energy beside many of their compounds, so one that has been made can seem unstable, most of all where that element is among its competing phases. In our tests, the formation energies of CoSb, Co₂P, Zr₂Co, HfCo₂, FeGe, FeSi and Cr₃Si lay about 0.1 to 0.2 eV per atom above measured ones, but those of Pt's alloys with Cr or Fe (CrPt₃, FePt, FePt₃ and Fe₃Pt) lay about as far below.", "r²SCAN can give a metal moments that are too large, or that the real one lacks, and can choose the wrong order."], "values": {"formation_energy_eV_per_atom": 0.0, "energy_above_hull_meV_per_atom": 120, "cohesive_energy_eV_per_atom": 4.71, "band_gap_eV": 0.0, "states_at_fermi_level_per_eV_per_atom": 0.75, "unenhanced_sommerfeld_coefficient_mJ_per_K2_per_mol_of_atoms": 1.78, "density_g_per_cm3": 7.79, "volume_Å3_per_atom": 11.9, "magnetic_order": "ferrimagnetic", "kind_of_order_is_decided_in_this_method": true, "net_moment_μB_per_formula_unit": 9.76, "dimensions_of_bonding": 3, "is_polar": false, "nearest_neighbours_Å": {"Co–Co": 2.26, "V–Co": 2.35, "V–V": 2.47}, "neighbours": {"V1": "12 Co (6 at 2.35 and 6 at 2.70 Å) [icosahedron]", "V2": "6 Co (3 at 2.57 and 3 at 2.69 Å) and 9 V (3 at 2.68, 3 at 2.91 and 3 at 2.98 Å)", "V3": "7 V (1 at 2.47, 3 at 2.91 and 3 at 2.98 Å) and 7 Co (6 at 2.53 and 1 at 2.57 Å)", "Co1": "4 V (1 at 2.57 and 3 at 2.70 Å) and 12 Co (3 at 2.63, 3 at 2.77 and 6 at 2.78 Å)", "Co2": "7 Co at 2.26 to 2.78 Å and 5 V at 2.35 to 2.69 Å [icosahedron]"}, "lowest_mixture_of_other_formulas": [{"formula": "VCo", "space_group": "Pm-3m", "share_of_atoms": 0.769, "formation_energy_eV_per_atom": -0.155, "structure_is_from": "the Materials Project"}, {"formula": "Co", "share_of_atoms": 0.231}], "energy_above_that_mixture_meV_per_atom": 120}, "structure": {"cell": {"a": 4.625, "c": 25.057}, "sites": [["V", "3a", 0, 0, 0], ["V", "6c", 0, 0, 0.163], ["V", "6c", 0, 0, 0.4506], ["Co", "6c", 0, 0, 0.3481], ["Co", "18h", 0.1627, 0.8373, 0.743]], "relaxed_in": "r²SCAN", "before_relaxation": {"source": "a calculated one from the Open Quantum Materials Database", "space_group": "R-3m", "cell": {"a": 4.623, "c": 24.081}, "sites": [["V", "3a", 0, 0, 0], ["V", "6c", 0, 0, 0.1657], ["V", "6c", 0, 0, 0.4499], ["Co", "6c", 0, 0, 0.349], ["Co", "18h", 0.1627, 0.8373, 0.7444]]}}, "run_times": {"relaxation_and_ground_state": ["The learned potential PET-OMat, first guess at the structure, which DFT may not use (13 atoms): 11 s on 4 vCPUs (Intel Xeon).", "r²SCAN single point, 2 runs (13 atoms, spin-polarised): 73 s (64 k-points) and 1.8 min (338 k-points, light settings) on 4 vCPUs.", "r²SCAN relaxation (13 atoms, 256 k-points, spin-polarised, 8 steps): 73 s on 4 vCPUs (Intel Xeon 6975P-C).", "r²SCAN relaxation, 3 runs (13 atoms, 256 k-points, spin-polarised): from 24 s to 50 s (both of those: 6 steps) on 16 vCPUs, summing to 1.9 min.", "r²SCAN single point, 44 runs (13 atoms): from 16 s to 85 s (both of those: 338 k-points, spin-polarised, light settings) on 4 vCPUs, summing to 32 min.", "r²SCAN single point, 34 runs (spin-polarised): from 8 s (26 atoms, 169 k-points, light settings) to 1.9 min (13 atoms, 338 k-points, light settings) on 16 vCPUs, summing to 22 min.", "r²SCAN single point with band energies (13 atoms, 578 k-points, bands at 154 k-points, spin-polarised): 2.7 min on 4 vCPUs (Intel Xeon Platinum 8375C).", "Together these used 9.1 vCPU-hours."]}}